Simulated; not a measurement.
{"formula": "Li2CaUSe4", "space_group": "P2/m", "property": "Bader charges", "method": {"name": "r²SCAN, with Bader's analysis of the density", "program": "our DFT code", "known_error": "In our tests on over 100 crystals, our DFT code's and VASP's mean charges of an element differed by 0.01 e in the median, and by about 0.3 e at most, in perchlorates, where our DFT code's match a calculation with all the electrons."}, "notes": ["A Bader charge is not an oxidation state: in a salt it's usually smaller, and in an alloy it also counts how the atoms share the space.", "Our own script averages the atoms' charges, and gives any maximum of the density on a bond between two like atoms of a non-metal or metalloid to those atoms.", "The values leave out spin–orbit coupling.", "The remaining notes are on the crystal's structure and ground state.", "A partly filled 5f shell has several states in r²SCAN, and a calculation can end in one that is up to 0.1 eV per atom above the lowest, with another gap and another ranking of the magnetic orders.", "The ground state's moments on uranium are the spins alone, without the orbital moments that spin–orbit coupling brings. The real moments on uranium, and their order, may be quite different, or they may vanish.", "r²SCAN puts the filled 5f levels of uranium too high and the empty ones too low, so the real gap may be much wider than r²SCAN's.", "r²SCAN can choose the wrong magnetic order, or give one to a crystal that really has none."], "values": {"mean_charges_e": {"Li": 0.91, "Ca": 1.48, "U": 1.98, "Se": -1.32}, "mean_basin_volumes_Å3": {"Li": 4.2, "Ca": 13.5, "U": 20.7, "Se": 37.0}}, "structure": {"cell": {"a": 6.86, "b": 4.152, "c": 7.112, "beta": 109.73}, "sites": [["Li", "1a", 0, 0, 0], ["Li", "1f", 0, 0.5, 0.5], ["Ca", "1e", 0.5, 0.5, 0], ["U", "1g", 0.5, 0, 0.5], ["Se", "2m", 0.2495, 0, 0.7374], ["Se", "2n", 0.2448, 0.5, 0.256]], "relaxed_in": "r²SCAN", "starting_structure": "a calculated one from the Alexandria database"}, "ground_state": {"method": "r²SCAN", "program": "our DFT code", "energy_above_hull_meV_per_atom": 17, "magnetic_order": "antiferromagnetic"}, "run_times": {"this_property": ["Our DFT code, r²SCAN single point with Bader charges (16 atoms, 120 k-points, spin-polarised): 5.3 min on 16 vCPUs (Intel Xeon)."]}}